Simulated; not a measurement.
{"title": "Diffusion of O through Ta₅N₆, as an interstitial", "series": ["Light impurities in Ta₅N₆, between the sites", "O in conducting nitrides, between the sites"], "method": "Plane-wave PAW DFT in VASP 6.6.1, in a neutral periodic cell of the ideal crystal, of fixed size, with no spin–orbit coupling. The supercells have no spin, though PBEsol tested the guest's main structures for a moment. The learned potentials PET-MAD-S 1.6 and PET-OMat-S 1.0 proposed structures and shaped the optimiser's steps, and give none of the values. r²SCAN relaxed them with quicker settings: a coarse 2×2×1 k-mesh, a smearing of 0.2 eV, a cutoff of 400 eV, and softer PAW datasets, some with fewer semicore shells. Those also gave the guest's force constants, by central differences with the host held still. Its final energies are single points at 500 eV, with the recommended or harder datasets, on a 6×6×3 mesh in the coarse mesh's density (Harris's energy), extrapolated from a smearing of 0.1 eV to none. For those each structure was given any symmetry that it had within 0.1 Å, and stretched to those datasets' lattice, which was relaxed at 800 eV. r²SCAN+rVV10, PBEsol and RPBE gave single points at those structures on the coarse mesh, stretched to each one's own lattice (for r²SCAN+rVV10 only to first order, by the pressure), and take r²SCAN's correction for the mesh and its force constants. Each relaxed its own gases and elements.", "search": "Between them the potentials found 62 forms and tried 373 paths. r²SCAN's runs on those that could matter numbered 91 for single points, 4 for relaxations and 12 for searches for saddles. Each new saddle that converged was followed down to its ends. Twenty random cases were searched again, harder and from another seed but with the same potentials. They gave no path that was over 0.02 eV (1%) lower. The guest may push out a host atom that stays near, but the crystal has no other defect. In a real film, grain boundaries are often much faster than the lattice.", "definitions": "A migration barrier is the highest saddle of the lowest path found on which the guest can travel without end in those directions, over its lowest form. Directions are on the conventional cell's three axes. The diffusivity is a lone interstitial's, from harmonic transition-state theory for each hop found, summed over the crystal's network of them. It counts only the guest's own vibrations, and leaves out the host's, tunnelling, recrossing, expansion, melting and changes of phase. The theory fails where a barrier is under a few kT, and an error of 0.1 eV is 0.75 decades at 400 °C. The activation energy and D₀ are those of the tangent to ln D against 1/kT. The permeability is the interstitials' steady flux times a film's thickness, with 1 bar of each named gas on one side and no guest on the other. It assumes a dilute solution, surfaces in equilibrium with the gases, and that no compound of the guest forms, so under a reactive gas it's only a coefficient, to be scaled down to the guest's real activity. A relaxation volume is the defect's swelling of the crystal at a fixed shape: the rise in the cell's pressure times its volume, over the bulk modulus for an even scaling of the perfect crystal. A free crystal's can differ much where the crystal is anisotropic or its atoms shift under pressure, and a small one even in sign. The strain energy is roughly what the even swelling would release, and hasn't been taken off.", "known_errors": "The main method was set against measurements of B, C, N or O in compounds: 1 of its activation energies was off by 8% (0.17 eV too high). That had too few cases for a verdict. Any other quantity here is unchecked. In tests, a still finer mesh moved barriers by up to 0.04 eV (3%) in eight cases, harder datasets at 600 eV by up to 0.01 eV (1%) in six, and a self-consistent density by as much in five. The fine mesh's own correction can be 0.2 eV (about 10%), so the path that the coarse one chose may not be quite the lowest. The cell's size wasn't tested. Relaxation volumes come from the coarse mesh, and were up to 12% off for five interstitials, and probably about 20% for copper's vacancy, though one doubtful test gave 50%. A hop that seemed to lie well under the highest had only one single point, which can miss its top.", "doubts": ["Some of these results are doubtful; see the notes after them."], "host": {"name": "Ta₅N₆", "structure": "Nb₅N₆ type, with ordered metal vacancies", "space_group": "P6_3/mcm (193)", "r²SCAN lattice constants, Å": [5.192, 5.192, 10.434], "r²SCAN bulk modulus, under a uniform stretch with no relaxation, GPa": 341, "supercell": "176 sites, about 10 Å or more from their images", "formation energy, eV per atom": {"r²SCAN": -1.28, "r²SCAN+rVV10": -1.35, "PBEsol": -1.3, "RPBE": -0.93}, "r²SCAN mean Bader charges, e": {"Ta": 1.99, "N": -1.66}}, "traps": "In r²SCAN, the N vacancy binds this guest by 4.47 eV. With vacancies in equilibrium, r²SCAN has at most about 10^-15 of the guests as interstitials at 400 °C. So a measured diffusivity would be that much lower, unless the guest moves faster with vacancies, which wasn't calculated. Such traps lower the effective diffusivity, but not the steady permeation by interstitials.", "values": {"migration barrier along [0 0 1], eV": {"static": {"r²SCAN": 2.0, "r²SCAN+rVV10": 2.03, "PBEsol": 1.81, "RPBE": 1.7}, "with zero-point energies": {"r²SCAN": 1.95, "r²SCAN+rVV10": 1.98, "PBEsol": 1.76, "RPBE": 1.66}}, "migration barrier in all three dimensions, eV": {"static": {"r²SCAN": 2.41, "r²SCAN+rVV10": 2.49, "PBEsol": 2.47, "RPBE": 2.27}, "with zero-point energies": {"r²SCAN": 2.4, "r²SCAN+rVV10": 2.47, "PBEsol": 2.47, "RPBE": 2.26}}, "agreement": "r²SCAN, r²SCAN+rVV10, PBEsol and RPBE put the lowest static barrier from 1.70 to 2.03 eV, a spread of 16% of r²SCAN's value.", "diffusivity in the fastest direction": {"direction, in r²SCAN at 400 °C": "along [0 0 1]", "log₁₀ D, with D in m²/s": {"100 °C": {"r²SCAN": -32.7, "r²SCAN+rVV10": -33.1, "PBEsol": -30.1, "RPBE": -28.7}, "400 °C": {"r²SCAN": -20.8, "r²SCAN+rVV10": -21.0, "PBEsol": -19.3, "RPBE": -18.5}, "800 °C": {"r²SCAN": -15.3, "r²SCAN+rVV10": -15.4, "PBEsol": -14.3, "RPBE": -13.8}}, "activation energy at 400 °C, eV": {"r²SCAN": 1.98, "r²SCAN+rVV10": 2.01, "PBEsol": 1.79, "RPBE": 1.69}, "log₁₀ D₀ at 400 °C, with D₀ in m²/s": {"r²SCAN": -6.0, "r²SCAN+rVV10": -6.0, "PBEsol": -5.9, "RPBE": -5.9}}, "diffusivity in the slowest direction": {"direction, in r²SCAN at 400 °C": "within the (0 0 1) plane", "log₁₀ D, with D in m²/s": {"100 °C": {"r²SCAN": -38.7, "r²SCAN+rVV10": -39.7, "PBEsol": -39.8, "RPBE": -36.8}, "400 °C": {"r²SCAN": -24.2, "r²SCAN+rVV10": -24.7, "PBEsol": -24.8, "RPBE": -23.1}, "800 °C": {"r²SCAN": -17.5, "r²SCAN+rVV10": -17.8, "PBEsol": -17.8, "RPBE": -16.7}}, "activation energy at 400 °C, eV": {"r²SCAN": 2.41, "r²SCAN+rVV10": 2.49, "PBEsol": 2.5, "RPBE": 2.28}, "log₁₀ D₀ at 400 °C, with D₀ in m²/s": {"r²SCAN": -6.1, "r²SCAN+rVV10": -6.1, "PBEsol": -6.1, "RPBE": -6.0}}, "log₁₀ of the permeability in the fastest direction, in atoms m⁻¹ s⁻¹": {"under O₂": {"100 °C": {"r²SCAN": -18.5, "r²SCAN+rVV10": -17.7, "PBEsol": -19.0, "RPBE": -21.0}, "400 °C": {"r²SCAN": -2.3, "r²SCAN+rVV10": -1.9, "PBEsol": -2.6, "RPBE": -3.7}, "800 °C": {"r²SCAN": 5.2, "r²SCAN+rVV10": 5.5, "PBEsol": 5.1, "RPBE": 4.4}}, "under H₂O and H₂": {"100 °C": {"r²SCAN": -46.8, "r²SCAN+rVV10": -46.0, "PBEsol": -49.4, "RPBE": -47.7}, "400 °C": {"r²SCAN": -16.9, "r²SCAN+rVV10": -16.4, "PBEsol": -18.3, "RPBE": -17.4}, "800 °C": {"r²SCAN": -2.8, "r²SCAN+rVV10": -2.5, "PBEsol": -3.7, "RPBE": -3.1}}}}, "the lowest form, in r²SCAN": {"form": "The guest lies 1.74 Å from the nearest site, which is one of N.", "guest's nearest atoms' distances, Å": {"Ta": [1.99, 1.99, 2.18], "N": [2.13, 2.13, 2.19, 2.48]}, "guest's Bader charge, e": -1.06, "guest's Bader volume, Å³": 9.1, "quanta of the guest's vibrations, meV": [56, 81, 85], "relaxation volume, Å³": 8.4, "strain energy of the fixed cell, eV": 0.04, "atoms around the guest (x y z from it, Å)": "Ta -1.89 0.44 -0.47; Ta 0.56 1.85 -0.47; N -1.52 -1.15 0.94; N 1.76 0.74 0.94; Ta -0.27 0.47 2.11; N -0.42 0.73 -2.02; N -1.16 2.01 0.85; N 1.43 -2.48 0.81; N 2.33 -0.93 -1.73; N -0.36 -2.48 -1.73; Ta 2.25 -0.95 2.17; Ta -0.30 -2.42 2.17; Ta 3.19 0.56 -0.49; Ta -2.08 -2.48 -0.49; Ta -1.14 -0.94 -3.13; Ta 1.38 0.52 -3.13; N -2.86 -0.95 -1.77; N 2.25 2.00 -1.77"}, "the highest saddle for travel along [0 0 1], in r²SCAN": {"on a hop in which": "the guest moves 1.07 Å", "form": "The guest lies 1.22 Å from the nearest site, which is one of N.", "guest's nearest atoms' distances, Å": {"N": [1.76], "Ta": [2.01, 2.01]}, "guest's Bader charge, e": -0.96, "guest's Bader volume, Å³": 9.3, "quanta of the guest's vibrations across the path, meV": [60, 72], "relaxation volume, Å³": 10.6, "strain energy of the fixed cell, eV": 0.06, "atoms around the guest (x y z from it, Å)": "N -0.86 -1.49 -0.35; Ta 1.24 -0.88 1.32; Ta -1.38 0.63 1.32; N 2.24 0.53 -0.07; N -0.66 2.21 -0.07; Ta 1.15 2.00 1.27; N -0.55 -0.95 2.48; Ta 0.24 -2.66 -1.48; Ta -2.42 -1.12 -1.48; N 1.16 -1.09 -2.63; N -1.52 0.46 -2.63; N 1.94 -2.42 -0.09; N -3.06 0.47 -0.09; Ta -1.48 -2.57 1.27; Ta 2.88 -1.04 -1.37; Ta -2.34 1.97 -1.37; N 2.09 0.53 2.60; N -0.59 2.07 2.60; N 1.16 2.01 -2.62"}, "the highest saddle for travel in all three dimensions, in r²SCAN": {"on a hop in which": "the guest moves 2.09 Å and an atom of N moves 1.63 Å", "form": "The guest lies 1.39 Å from the nearest site, which is one of N. Site with no atom of its own within 0.7 Å: N (1.4 Å from the guest). An atom of N (2.3 Å from the guest) lies off the sites, or shares one.", "guest's nearest atoms' distances, Å": {"Ta": [1.9, 1.91, 1.92], "N": [2.17, 2.27, 2.31, 2.37]}, "guest's Bader charge, e": -1.16, "guest's Bader volume, Å³": 8.4, "quanta of the guest's vibrations across the path, meV": [95, 103], "relaxation volume, Å³": 13.5, "strain energy of the fixed cell, eV": 0.1, "atoms around the guest (x y z from it, Å)": "Ta 0.96 1.25 -1.07; Ta 0.14 -0.53 1.82; Ta -1.68 -0.32 -0.87; N 2.09 -0.35 0.46; N -1.69 1.51 -0.07; N -1.00 -2.04 0.42; N -0.02 -0.30 -2.35; N 1.69 2.57 0.39; Ta -0.07 2.62 1.69; N -0.85 1.09 2.95; Ta -2.61 1.19 1.73; Ta 2.67 1.15 1.75; N 0.08 2.63 -2.28; N -3.44 -0.38 0.43"}, "path": {"about": "These hops can be repeated without end, with any steps between forms that differ by under 0.35 Å, which are taken to have no barrier and aren't listed. Energies here are r²SCAN's with the quicker settings, which can be 0.1 eV or more off, over form A, which is the lowest. A form with no energy wasn't fully relaxed in DFT, and its shape may be a learned potential's.", "forms": {"A": {"energy, eV": 0.0, "form": "The guest lies 1.74 Å from the nearest site, which is one of N.", "guest's nearest atoms' distances, Å": {"Ta": [1.99, 1.99, 2.18], "N": [2.13, 2.13, 2.19, 2.48]}}, "B": {"energy, eV": 1.36, "form": "The guest lies 1.04 Å from the nearest site, which is one of N.", "guest's nearest atoms' distances, Å": {"N": [1.43]}}, "C": {"energy, eV": 1.37, "form": "The guest lies 0.94 Å from the nearest site, which is one of N.", "guest's nearest atoms' distances, Å": {"N": [1.41]}}, "D": {"energy, eV": null, "form": "The guest lies 1.81 Å from the nearest site, which is one of Ta.", "guest's nearest atoms' distances, Å": {"Ta": [1.92, 1.92, 1.93], "N": [2.17, 2.17, 2.17]}}}, "hops": [{"from": "A", "to": "A", "top, eV": null, "note": "No saddle was shown to join these forms. The path is a learned potential's or a straight one, which DFT checked only by single points."}, {"from": "A", "to": "B", "top, eV": null, "note": "No saddle was shown to join these forms. The path is a learned potential's or a straight one, which DFT checked only by single points."}, {"from": "B", "to": "C", "in which": "the guest moves 0.68 Å", "top, eV": 1.6}, {"from": "C", "to": "D", "in which": "the guest moves 1.07 Å", "top, eV": 1.98}, {"from": "D", "to": "D", "top, eV": null, "note": "No saddle was shown to join these forms. The path is a learned potential's or a straight one, which DFT checked only by single points."}, {"from": "D", "to": "C", "in which": "the guest moves 1.07 Å", "top, eV": 1.98}, {"from": "C", "to": "B", "in which": "the guest moves 0.68 Å", "top, eV": 1.6}, {"from": "B", "to": "A", "top, eV": null, "note": "No saddle was shown to join these forms. The path is a learned potential's or a straight one, which DFT checked only by single points."}]}, "notes_on_the_results": {"doubts": ["In r²SCAN, vacancies of all its elements, in the crystal's own proportions, cost only 0.01 eV each. So the real crystal is probably full of them, and the ideal one may describe it poorly."]}, "run_times": ["a perfect crystal, relaxed in r²SCAN in VASP, 3 runs (1 to 22 atoms): 60 to 2,534 s each on 32 vCPUs (AMD EPYC).", "a perfect crystal, relaxed in PBEsol in VASP, 2 runs (1 to 22 atoms): 65 to 674 s each on 32 vCPUs (AMD EPYC, Intel Xeon).", "a perfect crystal, relaxed in RPBE in VASP, 2 runs (1 to 22 atoms): 53 to 767 s each on 32 vCPUs (AMD EPYC, Intel Xeon).", "a perfect crystal, relaxed in r²SCAN+rVV10 in VASP, 2 runs (1 to 22 atoms): 73 to 1,113 s each on 32 vCPUs (AMD EPYC).", "a reference gas, relaxed in r²SCAN in VASP, with its vibrations, 4 runs (2 to 3 atoms): 197 to 478 s each on 16 vCPUs (AMD EPYC).", "a reference gas, relaxed in PBEsol in VASP, with its vibrations, 4 runs (2 to 3 atoms): 131 to 297 s each on 16 vCPUs (AMD EPYC, Intel Xeon).", "a reference gas, relaxed in RPBE in VASP, with its vibrations, 4 runs (2 to 3 atoms): 90 to 297 s each on 16 vCPUs (AMD EPYC, Intel Xeon).", "a reference gas, relaxed in r²SCAN+rVV10 in VASP, with its vibrations, 4 runs (2 to 3 atoms): 550 to 1,448 s each on 16 vCPUs (AMD EPYC).", "single points in r²SCAN and r²SCAN+rVV10 in VASP, with Bader charges by critic2, and r²SCAN's levels on the fine mesh, 9 runs (176 to 177 atoms): 5,365 to 15,190 s each on 32 vCPUs (AMD EPYC, Intel Xeon).", "a PBEsol single point in VASP, on the coarse mesh, 9 runs (176 to 177 atoms): 905 to 2,074 s each on 16 vCPUs (AMD EPYC, Intel Xeon).", "a RPBE single point in VASP, on the coarse mesh, 9 runs (176 to 177 atoms): 991 to 1,380 s each on 16 vCPUs (AMD EPYC, Intel Xeon).", "a search for forms and paths with the learned potential PET-MAD-S 1.6, which only proposes structures (177 atoms): 9,900 s on 8 vCPUs (AMD EPYC).", "a search for forms and paths with the learned potential PET-OMat-S 1.0, which only proposes structures (177 atoms): 4,577 s on 8 vCPUs (AMD EPYC).", "the choice of the next runs, with any further paths from the learned potential PET-MAD-S 1.6, 15 runs: 5 to 576 s each on 4 vCPUs (AMD EPYC, Intel Xeon).", "a r²SCAN single point in VASP, to screen a proposed structure, 91 runs (177 atoms): 674 to 2,637 s each on 16 vCPUs (AMD EPYC, Intel Xeon).", "a r²SCAN relaxation in VASP, with the guest's force constants, 4 runs (177 atoms): 2,300 to 4,631 s each on 32 vCPUs (AMD EPYC).", "a r²SCAN search for a saddle in VASP, with the guest's force constants and a descent to its ends, 11 runs (177 atoms): 3,532 to 14,506 s each on 32 vCPUs (AMD EPYC, Intel Xeon).", "a r²SCAN search for a saddle in VASP, from an elastic band, with the guest's force constants and a descent to its ends (177 atoms): 13,420 s on 32 vCPUs (AMD EPYC).", "PBEsol single points in VASP, with and without spin, 2 runs (177 atoms): 2,099 to 2,152 s each on 16 vCPUs (AMD EPYC, Intel Xeon)."]}